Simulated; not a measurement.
{"formula": "ScZrRuZn", "space_group": "P4mm", "property": "optical response and colour of a metal", "method": {"name": "r²SCAN", "program": "dft", "known_error": "In our tests on 21 metals, its reflectance near 633 nm missed the measured one by 4 percentage points in the median, but by 19 to 28 in copper, TiN and AuAl₂, and in an earlier test by 38 in VN."}, "notes": ["The spectrum is that of independent particles, without local fields or spin–orbit coupling. The free electrons' damping isn't calculated, but taken as 0.1 eV. The transitions between bands are smeared by 0.1 eV, and their lifetimes, which would smooth peaks and dips, are left out.", "A reflectance is a flat surface's at normal incidence, and the colour is that of its mirror reflection in daylight. They and ε are means over polarisations. The film is free-standing and has that mean ε, and the sunlight is AM1.5G. The sphere is far smaller than the wavelength, and a value for a range is a mean over photon energy.", "The lowest plasmon is taken as the first energy at which ε₁ rises through zero with an ε₂ under 2, or under 5 if that zero is sharp. The strongest peak of energy loss can lie far higher. Over 8 eV ε₁ often grazes zero, so the plasmon can be many eV wide, and another zero could have counted. Its energy hasn't been tested against measurement."], "values": {"unscreened_plasma_energy_of_free_electrons_eV": 4.03, "least_unscreened_plasma_energy_over_polarisations_eV": 3.94, "polarisation_of_plasmon_and_onset": "none, as they are those of the mean ε", "lowest_plasmon_eV": 13.75, "interband_onset_eV": null, "reflectance_percent": {"450 nm": 48, "550 nm": 54, "633 nm": 56, "650 nm": 56}, "permittivity_at_633_nm": {"ε1": 3.1, "ε2": 26}, "interband_ε2": {"0.5 eV": 16, "0.75 eV": 15, "1 eV": 20, "1.25 eV": 23, "1.5 eV": 25, "2 eV": 25, "3 eV": 12, "5 eV": 9.8}, "colour_CIELAB": {"L*": 78, "a*": -1, "b*": 6, "C*": 6}, "sunlight_absorbed_by_an_opaque_piece_percent": 47, "daylight_through_a_10_nm_film_percent": 21, "width_of_hyperbolic_range_eV": 0.0, "absorption_of_a_small_sphere_in_water_um2_per_um3": {"400 to 700 nm": 14, "700 to 1350 nm": 4.2}, "mean_interband_ε2_from_800_to_2500_nm": 20}, "structure": {"cell": {"a": 3.275, "c": 6.617}, "sites": [["Sc", "1a", 0, 0, 0], ["Zr", "1a", 0, 0, 0.4777], ["Ru", "1b", 0.5, 0.5, 0.2474], ["Zn", "1b", 0.5, 0.5, 0.744]], "relaxed_in": "r²SCAN", "starting_structure": "a calculated one from the Alexandria database"}, "ground_state": {"method": "r²SCAN", "program": "dft", "energy_above_hull_meV_per_atom": 33, "magnetic_order": "none"}, "notes_on_the_results": {"notes": ["The free electrons' plasma energy is 4.03 eV (3.9 across c and 4.2 along c). The mean ε₁ first rises through zero at 0.76 eV, but with an ε₂ of 19 that is too damped to count as a plasmon. The lowest zero that is sharp, or has little loss, is the plasmon at 13.75 eV.", "Up to 8 eV, the mean ε₂ of the transitions between bands has local peaks of 28 at 1.7 eV and 19 at 4.2 eV. It is already over 1 at 0.3 eV, the lowest energy that is looked at, so no onset is given. A clear window, in which it stays under 1 just above the plasmon, is looked for only where the plasmon lies under 5 eV.", "The absorption of a small sphere of it in water has no strong, clear peak between 0.5 and 5 eV, but rises to 55 μm² per μm³ by 5 eV. The sphere's plasmon needs ε₁ near −3.5 and a small ε₂.", "From 2.08 eV to 2.60 eV, ε₁ is negative for one polarisation and positive for another, and that is the widest of several such stretches. But to count as hyperbolic it has to be larger in size than ε₂ in both, and no such range is 0.05 eV wide. Within that stretch it comes nearest at 2.22 eV, where ε is 1.9 + 22i across c and −1.7 + 20i along c."]}, "run_times": {"this_property": ["r²SCAN single point with independent-particle optics (4 atoms, 800 k-points, 400-point k-mesh for the optics, 63 bands, k·p interpolation between the k-points): 35 s on 4 vCPUs (AMD EPYC)."]}}